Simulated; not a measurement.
{"formula": "K2Pb(OH)6", "space_group": "R-3", "property": "surface energy and band edges", "of": {"face": "(1 1 -2 0)", "termination": "half a plane of H, with O at 0.10 Å, half a plane of H at 0.34 Å and O at 0.55 Å beneath it as cut"}, "method": {"name": "r²SCAN on a slab, with HSE06 for the band edges that are marked so", "program": "dft", "known_error": "In our tests on ten faces, ionisation energies were on average 0.4 eV off in HSE06 and 0.8 in r²SCAN, and up to 1.1 and 1.7 too low (MgO), and seven faces' affinities 0.3 and 0.4 eV off on average, and up to 0.9 and 1.2; the surface energy is untested."}, "notes": ["The band edges are the crystal's own, and leave out the face's states in the gap.", "The cut isn't flat, but goes round some atoms.", "The cut breaks 16.3 K–O (2.80 to 2.95 Å) bonds per nm², besides 8.1 H···O (1.84 Å) hydrogen bonds, for the two new faces together.", "The slab is bare and stoichiometric. A learned potential (PET-OMat) chose its cut and starting positions, from which r²SCAN relaxed it, with its middle held. A reconstruction may have been missed.", "The remaining notes are on the crystal's structure and ground state.", "The gap in r²SCAN is typically 20 to 30% too narrow, by our tests."], "structure": {"cell": {"a": 6.641, "c": 12.839}, "sites": [["K", "6c", 0, 0, 0.2875], ["Pb", "3a", 0, 0, 0], ["O", "18f", 0.0293, 0.4472, 0.762], ["H", "18f", 0.0018, 0.449, 0.1953]], "relaxed_in": "r²SCAN", "starting_structure": "a calculated one from the Materials Project", "slab": {"atoms": 90, "thickness_A": 19.9, "surface_cell": {"a": 5.75, "b": 8.78, "gamma": 102.7}}}, "values": {"surface_energy_J_per_m2": 0.35, "ionisation_energy_eV": 6.77, "electron_affinity_eV": 3.96, "ionisation_energy_hse06_eV": 7.48, "electron_affinity_hse06_eV": 3.69, "gap_at_face_eV": 2.69, "filled_surface_states_above_valence_top_eV": 0.12, "tensile_surface_stress_averaged_over_directions_N_per_m": 0.0, "outer_atoms_move_out_from_slab_middle_A": {"H": 0.24}}, "ground_state": {"method": "r²SCAN", "program": "dft", "energy_above_hull_meV_per_atom": 0, "magnetic_order": "none"}, "notes_on_the_results": {"notes": ["The values leave out spin–orbit coupling, which takes the crystal's gap from 2.81 to 2.82 eV, and can move both band edges."]}, "run_times": {"this_property": ["The learned potential PET-OMat, first guess at the structure, which DFT may not use (15 atoms): 14 s on 4 vCPUs (AMD EPYC).", "The learned potential PET-OMat, screening and relaxations of candidate slabs, 3 runs (at most 128 atoms): from 1.7 min (1 face) to 9.4 min (12 faces) on 16 vCPUs (AMD EPYC), summing to 15 min.", "r²SCAN relaxation in a fixed cell, 6 runs (cell with vacuum): from 11 s (30 atoms, 9 k-points, 7 steps) to 32 s (60 atoms, 6 k-points, 7 steps) on 16 vCPUs, summing to 1.8 min.", "r²SCAN single point, 7 runs (cell with vacuum): from 9 s (45 atoms, 16 k-points) to 21 s (90 atoms, 12 k-points) on 16 vCPUs, summing to 90 s.", "r²SCAN single point, 5 runs: from 10 s (15 atoms, 80 k-points) to 14 s (30 atoms, 9 k-points, cell with vacuum) on 4 vCPUs (AMD EPYC), summing to 60 s.", "r²SCAN single point with band energies, 3 runs (cell with vacuum): from 17 s (75 atoms, 16 k-points, bands at 8 k-points) to 49 s (90 atoms, 12 k-points, bands at 29 k-points) on 16 vCPUs, summing to 93 s.", "r²SCAN single point with band energies, 2 runs (15 atoms, bands at 1 k-point): 6 s (4×4×4 k-mesh) and 6 s (50 k-points) on 4 vCPUs (AMD EPYC).", "HSE06 single point (15 atoms, 4×4×4 k-mesh): 12 s on 16 vCPUs (AMD EPYC).", "HSE06 single point, 3 runs (cell with vacuum): from 21 s (45 atoms, 4 k-points) to 63 s (60 atoms, 6 k-points) on 16 vCPUs (AMD EPYC), summing to 1.8 min.", "Together these used 5.9 vCPU-hours.", "These runs were for 3 cuts of its faces together."]}}